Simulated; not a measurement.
{"formula": "La12Ni5Al", "space_group": "Immm", "property": "relaxed structure and formation energy", "method": {"name": "r²SCAN", "program": "dft", "known_error": "On alloys and other crystals with few anions or none in our tests, it missed measured formation enthalpies by 0.05 eV per atom and volumes by 1.5% on average. Its competing phases and elements may have used any of our builds. Put on one zero, their energies agreed within 0.13 meV per atom in nine of ten, but about one magnetic run in fifty ended in another state."}, "notes": ["A learned potential took the relaxation's first steps, and DFT finished it. No distortion of lower symmetry was looked for, except any that an order of spins or orbitals brings, so the crystal may be unstable against one.", "The hull is built from a list of measured and predicted phases of these elements, in the same method. Most of those were relaxed by a learned potential and then loosely by DFT, which in a few left the potential's cell as it was.", "In our tests the cohesive energies of 22 transition metals missed by 0.4 eV per atom on average, and a compound carries its elements' errors in proportion.", "The states at the Fermi level are averaged over about 0.1 eV.", "A label such as La1 counts that element's sites, in the structure's order.", "The formation energy is relative to double hcp La, ferromagnetic fcc Ni and fcc Al.", "Our list of phases has no other structure of this formula, so none was compared."], "structure": {"cell": {"a": 9.736, "b": 10.064, "c": 10.516}, "sites": [["La", "8l", 0, 0.1851, 0.1987], ["La", "8m", 0.3098, 0, 0.3286], ["La", "8n", 0.3092, 0.1784, 0], ["Ni", "2a", 0, 0, 0], ["Ni", "4g", 0, 0.3661, 0], ["Ni", "4j", 0.5, 0, 0.1281], ["Al", "2c", 0.5, 0.5, 0]], "relaxed_in": "r²SCAN", "before_relaxation": {"source": "a calculated one from the Alexandria database", "space_group": "Immm", "cell": {"a": 9.712, "b": 10.063, "c": 10.525}, "sites": [["La", "8l", 0, 0.1846, 0.2045], ["La", "8m", 0.309, 0, 0.3281], ["La", "8n", 0.3052, 0.1794, 0], ["Ni", "2a", 0, 0, 0], ["Ni", "4g", 0, 0.3642, 0], ["Ni", "4j", 0.5, 0, 0.1267], ["Al", "2c", 0.5, 0.5, 0]]}}, "values": {"formation_energy_eV_per_atom": -0.231, "energy_above_hull_meV_per_atom": 8, "cohesive_energy_eV_per_atom": 4.34, "band_gap_eV": 0.0, "states_at_fermi_level_per_eV_per_atom": 0.88, "unenhanced_sommerfeld_coefficient_mJ_per_K2_per_mol_of_atoms": 2.09, "density_g_per_cm3": 6.41, "volume_Å3_per_atom": 28.62, "magnetic_order": "none", "dimensions_of_bonding": 3, "is_polar": false, "nearest_neighbours_Å": {"Ni–Ni": 2.69, "La–Ni": 2.77, "La–Al": 3.51}, "neighbours": {"La1": "2 Ni at 2.77 and 2.80 Å (83° apart), 9 La at 3.67 to 3.92 Å and 1 Al at 3.68 Å [1 more Ni at 3.65 Å]", "La2": "3 Ni (1 at 2.81 and 2 at 2.91 Å), 1 Al at 3.51 Å and 10 La at 3.60 to 3.89 Å", "La3": "4 Ni (2 at 2.91, 1 at 3.51 and 1 at 3.55 Å, the nearest two 55° apart), 10 La at 3.59 to 3.92 Å and 1 Al at 3.73 Å", "Ni1": "8 La (4 at 2.80 and 4 at 3.51 Å)", "Ni2": "1 Ni at 2.70 Å and 8 La (2 at 2.77, 4 at 2.91 and 2 at 3.55 Å)", "Ni3": "1 Ni at 2.69 Å and 6 La (2 at 2.81 and 4 at 2.91 Å)", "Al": "12 La (4 at 3.51, 4 at 3.68 and 4 at 3.73 Å) [icosahedron]"}, "lowest_mixture_of_other_formulas": [{"formula": "La7Ni3", "space_group": "P6_3mc", "share_of_atoms": 0.812, "formation_energy_eV_per_atom": -0.2, "structure_is_from": "the Materials Project"}, {"formula": "LaNiAl", "space_group": "C2/m", "share_of_atoms": 0.103, "formation_energy_eV_per_atom": -0.532, "structure_is_from": "OQMD"}, {"formula": "La3Al", "space_group": "P6_3/mmc", "share_of_atoms": 0.086, "formation_energy_eV_per_atom": -0.259, "structure_is_from": "the Materials Project"}], "energy_above_that_mixture_meV_per_atom": 8}, "notes_on_the_results": {"notes": ["The relaxed crystal is itself among the listed phases, one from Alexandria.", "No lower state came from starting with parallel or opposed spins."]}, "run_times": {"relaxation_and_ground_state": ["The learned potential PET-OMat, first guess at the structure, which DFT may not use (18 atoms): 7 s on 4 vCPUs (Intel Xeon).", "r²SCAN single point, 2 runs (18 atoms): 36 s (72 k-points, light settings) and 51 s (3×3×3 k-mesh, spin-polarised) on 4 vCPUs (Intel Xeon).", "r²SCAN single point, 19 runs (18 atoms): from 10 s to 77 s (both of those: 72 k-points, spin-polarised, light settings) on 16 vCPUs, summing to 12 min.", "r²SCAN relaxation (18 atoms, 96 k-points, 5 steps): 44 s on 16 vCPUs (Intel Xeon).", "r²SCAN single point with band energies (18 atoms, 96 k-points, bands at 107 k-points): 73 s on 16 vCPUs (Intel Xeon).", "Together these used 3.8 vCPU-hours."]}}